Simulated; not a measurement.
{"conductor": "CoAl (CsCl type)", "space_group": "Pm-3m (221)", "shape": "a free-standing wire along [111]", "atoms_in_the_bare_cut's_repeat": "Al3Co3", "nominal_diameter_nm_at_PBEsol's_lattice": 0.42, "series": ["The wires of CoAl (CsCl type) along [111]"], "about": "The ballistic conductance counts the channels that are open along the current, with the atoms at rest. It's the most that this perfect periodic structure could pass, with ideal contacts, and isn't a resistivity: a real line conducts far less once it's longer than a mean free path, and roughness can scatter its surface's states most.", "method": "Plane-wave PAW DFT in VASP, in PBEsol, r²SCAN and RPBE, at 450 eV, with the datasets Al and Co, about 11 Å of vacuum and no dipole correction. The structure is PBEsol's, and in r²SCAN and RPBE it's scaled evenly to that method's own bulk volume, without being relaxed again. The self-consistent run, which gives the work function, has a Gaussian smearing of 0.06 eV, and k-points that span 60 Å or more. In its fixed potential we took the bands and their slopes at 52 k-points in PBEsol, on a mesh that is 4 times as fine near the Fermi level. Our own script then continued each level linearly across its cell of that mesh, found the chemical potential at 300 K, and averaged the number of open channels over the electrons' energies. The bulk's values are calculated likewise, along the same direction. The nominal diameter and cross-section are those of a cylinder that holds the conductor's atoms at the bulk's mean volume for an atom. The excess energy is at 0 K, over as much of the bulk crystal as its atoms make. 1 fΩ m² is 10⁻¹⁵ Ω m², and one quantum is 77.5 µS.", "structure_found_by": "Of the round cuts of about this diameter through the crystal, we took the one that breaks the fewest bonds for its girth and keeps near the formula, by a count of bonds and not by DFT. It keeps PBEsol's bulk lattice along its axis, in the shortest repeat. PBEsol relaxed all its atoms, both as cut and from a shaken start with no symmetry. The shaken one ended no lower, to within 4 meV, so PBEsol then relaxed the other. Longer repeats and other packings weren't searched, so it needn't be the lowest form, and a real wire might reconstruct or break up. PBEsol's relaxation has 0.1 eV of smearing, and k-points that span 40 Å or more. With those it also tried a start with parallel moments and one with mixed signs. The cell is 0.285 eV lower with moments, so it was relaxed again with them, and the other methods start from those. Each method's final run also started from larger moments, whose state is taken, with no further relaxation, if it's over 3 meV lower. PBEsol was also searched again with its final run's settings, from parallel and mixed moments, and the lowest settled state is taken if it's over 3 meV lower, in that method alone and with no further relaxation. Another magnetic order may be lower still.", "tests": "Our sums gave free electrons' exact conductance within 1% in one, two and three dimensions, but they can miscount at a node or a small gap, usually upwards, unless the mesh there is very fine. Several metals' bulk conductances are within about 1% of those that a second code, our DFT code, gave by another method, and CoSi's and CuAl2's within 3%. A finer mesh moved most tested bulks' by at most about 1%. In six wires, of Cu, Ru, Mo, NiAl, CoSi and NbAs, a cutoff of 600 eV, 5 Å more vacuum or denser k-points in the self-consistent run moved r²SCAN's conductance by at most 1.3%, its excess energy by 0.2% and its work function by 0.09 eV (2%). Two other settings matter more. ", "lab_check": "The conductance hasn't been checked against measurements. The work functions missed our check, on 24 clean faces of ten elements, in films of 1.5 nm or more, against Derry, Kern and Worth's recommended values (as arXiv:1902.07811 quotes them). On average r²SCAN's were 0.28 eV (5.9%) off, PBEsol's 0.20 eV (4.2%) and RPBE's 0.41 eV (8.7%), mostly too low, where our mark was 5%. Their changes between faces were 38 to 43% off, against a mark of 35%, though about 89% had the right sign.", "results": {"PBEsol": {"ballistic_conductance_along": {"[111]": {"in_quanta_of_2e2_over_h": 3.47, "per_area_of_the_cross_section_per_fOhm_m2": 1.95, "the_bulk's_per_fOhm_m2": 0.439, "over_the_bulk's": 4.44, "quanta_with_the_chemical_potential_shifted_by_eV": {"-0.2": 2.81, "-0.1": 3.14, "+0.1": 3.36, "+0.2": 2.27}, "percent_in_the_up_spin": 43, "conductivity_over_the_bulk's_if_all_states_had_one_lifetime": 4.62}}, "density_of_states_at_the_chemical_potential_per_eV_and_atom_of_the_conductor": 0.994, "the_bulk's_density_of_states": 0.343, "work_function_eV": 4.27, "excess_energy_eV_per_atom": 1.834, "excess_energy_per_nominal_surface_J_m2": 2.74, "moments_in_the_atoms'_spheres_muB": {"least": -0.04, "most": 1.04, "sum": 3.0}}, "r²SCAN": {"lengths_scaled_by": 0.9994, "ballistic_conductance_along": {"[111]": {"in_quanta_of_2e2_over_h": 3.5, "per_area_of_the_cross_section_per_fOhm_m2": 1.97, "the_bulk's_per_fOhm_m2": 0.379, "over_the_bulk's": 5.19, "quanta_with_the_chemical_potential_shifted_by_eV": {"-0.2": 3.0, "-0.1": 3.48, "+0.1": 3.5, "+0.2": 3.58}, "percent_in_the_up_spin": 57, "conductivity_over_the_bulk's_if_all_states_had_one_lifetime": 6.57}}, "density_of_states_at_the_chemical_potential_per_eV_and_atom_of_the_conductor": 0.718, "the_bulk's_density_of_states": 0.299, "work_function_eV": 4.32, "excess_energy_eV_per_atom": 1.753, "excess_energy_per_nominal_surface_J_m2": 2.62, "moments_in_the_atoms'_spheres_muB": {"least": -0.07, "most": 1.53, "sum": 4.37}}, "RPBE": {"lengths_scaled_by": 1.0172, "ballistic_conductance_along": {"[111]": {"in_quanta_of_2e2_over_h": 3.5, "per_area_of_the_cross_section_per_fOhm_m2": 1.9, "the_bulk's_per_fOhm_m2": 0.421, "over_the_bulk's": 4.5, "quanta_with_the_chemical_potential_shifted_by_eV": {"-0.2": 2.59, "-0.1": 3.34, "+0.1": 3.47, "+0.2": 3.1}, "percent_in_the_up_spin": 43, "conductivity_over_the_bulk's_if_all_states_had_one_lifetime": 5.21}}, "density_of_states_at_the_chemical_potential_per_eV_and_atom_of_the_conductor": 0.9, "the_bulk's_density_of_states": 0.374, "work_function_eV": 4.14, "excess_energy_eV_per_atom": 1.517, "excess_energy_per_nominal_surface_J_m2": 2.19, "moments_in_the_atoms'_spheres_muB": {"least": -0.05, "most": 1.13, "sum": 3.24}}}, "agreement_on_the_conductance_per_area": {"[111]": {"range_across_methods_as_percent_of_their_mean": 4, "it_is": "above the bulk's in every method"}}, "inside_the_wire": {"about": "In PBEsol. The shares of the conductance along [111] weigh each state by its projections on the atoms' spheres, which favour d orbitals.", "a_bond_joins_atoms_of_the_ideal_cut_within_A": 2.93, "percent_of_the_bulk's_bonds_lost": 57, "mean_change_in_a_bond's_length_percent": -1.3, "widest_distance_across_between_nuclei_A": 2.7, "percent_of_atoms_that_lost_a_bond": 100, "percent_of_the_conductance_on_those": 100}, "structure_in_PBEsol": {"repeat_A": [[4.8899, 0.0, 0.0]], "currents'_directions": {"[111]": [1.0, 0.0, 0.0]}, "atoms_A": [["Co", 0.0, 3.425, 5.016], ["Al", 2.445, 3.425, 4.349], ["Co", 3.26, 4.219, 6.39], ["Al", 0.815, 4.796, 6.724], ["Co", 1.63, 2.631, 6.39], ["Al", 4.075, 2.054, 6.724]], "their_moments_muB": [1.07, -0.04, 1.06, -0.04, 1.06, -0.04]}, "run_times": ["PBEsol relaxation of a bulk crystal, in VASP (2 atoms): 5 s on 16 vCPUs (AMD EPYC).", "PBEsol bands of a bulk crystal, in VASP (2 atoms): 82 s on 16 vCPUs (AMD EPYC).", "r²SCAN relaxation of a bulk crystal, in VASP, 2 runs (2 atoms): 16 to 30 s each on 16 vCPUs (AMD EPYC).", "r²SCAN bands of a bulk crystal, in VASP (2 atoms): 194 s on 16 vCPUs (AMD EPYC).", "RPBE relaxation of a bulk crystal, in VASP, 2 runs (2 atoms): 6 to 12 s each on 16 vCPUs (AMD EPYC).", "RPBE bands of a bulk crystal, in VASP (2 atoms): 70 s on 16 vCPUs (AMD EPYC).", "PBEsol relaxation of a wire, in VASP, 4 runs (6 atoms): 21 to 133 s each on 16 vCPUs (AMD EPYC, Intel Xeon).", "PBEsol single point of a wire, in VASP, 5 runs (6 atoms): 33 to 55 s each on 16 vCPUs (AMD EPYC, Intel Xeon).", "PBEsol bands of a wire, in VASP (6 atoms): 279 s on 16 vCPUs (Intel Xeon).", "PBEsol single point of a bulk crystal, in VASP (2 atoms): 15 s on 16 vCPUs (Intel Xeon).", "r²SCAN bands of a wire, in VASP (6 atoms): 543 s on 16 vCPUs (Intel Xeon).", "r²SCAN single point of a wire, in VASP (6 atoms): 106 s on 16 vCPUs (AMD EPYC).", "r²SCAN single point of a bulk crystal, in VASP (2 atoms): 38 s on 16 vCPUs (Intel Xeon).", "RPBE bands of a wire, in VASP (6 atoms): 310 s on 16 vCPUs (Intel Xeon).", "RPBE single point of a wire, in VASP (6 atoms): 42 s on 16 vCPUs (Intel Xeon).", "RPBE single point of a bulk crystal, in VASP (2 atoms): 17 s on 16 vCPUs (AMD EPYC)."]}